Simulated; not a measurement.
{"material": "amorphous Si₅₆N₄₄ at 2.637 g/cm³", "nominal_atomic_percent": {"N": 44.0, "Si": 56.0}, "how_its_cells_were_made": "Learned potentials (NEPs) cooled 6 melts of about 100 atoms (starting temperature 3500 to 3800 K) at 6.2 to 26 K/ps, at the stated density. Of several coolings of each, the amorphous one of lowest energy was annealed by the learned potential PET-MAD. The amorphous ones were 5 from NEP89 and 1 from the NEP fitted to PBEsol. VASP, in r²SCAN+rVV10 without spin, then relaxed each glass's atoms at 0 K. Springs hindered gas molecules from forming while it was hot. The density is an input. So fast a quench leaves far more dangling bonds than a real film has, and the composition may really crystallise or unmix.", "cell": "Number 4 of 6. One cell's values scatter about the glass's.", "atoms_in_the_cell": {"N": 44, "Si": 56}, "structure": {"method": "A learned potential's quench, last relaxed in r²SCAN+rVV10 by our DFT code.", "cubic_cell_side_angstrom": 11.129, "positions_angstrom": {"N": [[2.63, 4.82, 2.51], [4.7, 6.58, 2.58], [8.22, 10.57, 2.62], [2.76, 2.24, 2.16], [4.53, 8.71, 0.84], [1.0, 1.26, 3.87], [4.21, 10.94, 10.0], [0.18, 3.46, 1.86], [10.7, 0.58, 1.27], [0.23, 10.89, 9.32], [6.73, 9.99, 0.37], [6.75, 8.43, 2.83], [9.52, 5.51, 0.02], [3.54, 5.74, 4.94], [2.46, 3.23, 4.87], [1.78, 5.92, 9.07], [2.51, 8.43, 5.57], [9.98, 6.29, 6.06], [4.52, 2.35, 10.94], [0.05, 8.01, 10.26], [5.21, 9.2, 8.11], [3.99, 0.86, 4.44], [5.29, 6.9, 9.91], [0.93, 4.4, 6.74], [8.84, 0.04, 10.07], [2.06, 1.71, 9.46], [10.93, 6.47, 1.7], [2.11, 7.53, 2.83], [10.92, 3.87, 9.25], [1.89, 3.85, 11.02], [2.98, 8.43, 9.63], [10.66, 8.02, 3.99], [9.83, 3.83, 4.82], [7.63, 8.65, 9.17], [0.85, 8.47, 7.91], [2.58, 10.49, 7.71], [8.9, 8.59, 0.61], [0.79, 5.55, 4.25], [4.17, 9.28, 3.49], [2.99, 6.44, 0.33], [9.6, 1.54, 3.32], [4.41, 0.17, 1.62], [0.46, 10.3, 5.7], [1.19, 1.55, 6.86]], "Si": [[7.05, 6.09, 7.31], [0.46, 5.14, 8.24], [1.46, 0.57, 8.32], [9.31, 7.06, 4.64], [7.41, 8.47, 4.53], [5.0, 10.32, 0.34], [2.47, 8.9, 3.8], [10.13, 7.25, 0.32], [7.59, 3.04, 9.26], [3.09, 6.37, 2.01], [2.63, 1.83, 3.86], [2.32, 4.8, 4.21], [6.68, 3.97, 3.89], [1.49, 7.61, 9.27], [7.76, 0.77, 8.88], [6.03, 3.32, 11.02], [2.04, 3.06, 6.56], [8.88, 4.83, 3.64], [7.11, 1.96, 5.18], [11.07, 1.88, 2.51], [10.15, 4.9, 1.6], [8.88, 8.56, 7.94], [6.42, 2.61, 2.09], [0.3, 0.91, 5.51], [7.03, 0.6, 3.23], [1.89, 3.62, 1.57], [2.75, 5.15, 10.3], [3.99, 7.65, 10.78], [3.71, 9.75, 8.81], [9.83, 11.04, 2.69], [4.78, 10.9, 3.3], [4.3, 1.87, 1.45], [5.95, 4.13, 7.93], [9.47, 2.13, 4.97], [3.81, 1.52, 9.63], [8.08, 9.61, 10.49], [5.11, 5.74, 4.06], [10.52, 0.7, 10.63], [7.66, 9.26, 1.67], [9.51, 6.29, 7.74], [1.61, 9.4, 6.69], [8.14, 10.06, 6.18], [5.99, 7.14, 5.63], [9.35, 4.66, 9.62], [10.82, 9.24, 8.98], [3.72, 7.24, 5.74], [6.17, 7.8, 8.71], [0.54, 6.9, 3.18], [5.06, 5.15, 9.84], [5.08, 8.22, 2.43], [5.03, 1.1, 5.96], [6.19, 10.5, 7.36], [0.18, 9.65, 4.05], [4.19, 2.63, 7.54], [10.94, 4.96, 5.52], [0.78, 2.75, 10.14]]}}, "density": {"method": "It's an input.", "g_per_cm3": 2.64}, "pressure": {"method": "The static pressure at that density, in r²SCAN+rVV10 by our DFT code.", "known_error": "It was within 1.5 GPa of VASP's in 19 films. It depends on the quench, and isn't a prediction of a deposited film's stress.", "gpa": -1.7}, "thermal_conductivity": {"method": "Calculated by the harmonic theory of Allen and Feldman, in r²SCAN+rVV10 without spin, by our plane-wave PAW DFT code. That relaxed the cell's atoms again at its volume, to 0.003 eV/Å, and found its force constants by perturbation theory, at 500 eV and the k-point (¼, ¼, ¼). They were interpolated to 4×4×4 wavevectors, with the long-ranged forces of the Born charges. A mode's diffusivity sums its couplings to the others by the heat flux, and we gave that sum's delta function a Gaussian's standard deviation of 1.5 meV, which is four spacings of the lower half of the modes. The modes have Bose–Einstein statistics, and the structure is frozen at every temperature. Anharmonicity, the long free paths of sound waves, any electrons' heat and a film's interfaces are left out.", "known_error": "It failed its check, and can read far too low. For 17 films of silicon nitride, silicon and carbon at room temperature, it gave a median 0.7 of the measured value, and 0.4 to 1.0 for eight in ten. It told them apart no better than one constant does. Hydrogenated silicon came out at a third of the measured value, and a bulk diamond-like carbon at under a tenth. Three carbon films read 0.8 to 1.5 at room temperature, and 0.4 to 0.9 at 100 K.", "cautions": ["Some of these results are doubtful; see the notes after them."], "at_300_k_w_per_m_k": 1.01, "along_x_y_and_z_at_300_k_w_per_m_k": [0.967, 1.14, 0.932], "by_temperature_w_per_m_k": {"100 K": 0.443, "150 K": 0.669, "200 K": 0.827, "250 K": 0.936, "300 K": 1.01, "400 K": 1.11, "500 K": 1.17, "600 K": 1.2}, "notes_on_the_results": {"cautions": ["In this cell, halving or doubling the Gaussian changes the value at 100 K by 17%."]}}, "dielectric_response": {"method": "Perturbation theory in r²SCAN+rVV10 by our DFT code, on a shifted 2×2×2 mesh, with the ions' part from the harmonic modes at Γ. One soft mode can dominate that part in a cell.", "known_error": "These weren't checked against measurements, and defect levels in a quenched cell's gap can inflate them. In 16 cells the electronic constant was a median 7% above that of a method in VASP, and the static one 11%.", "electronic_dielectric_constant": 7.62, "static_dielectric_constant": 11.6, "mean_born_charges_e": {"N": -2.88, "Si": 2.26}}, "run_times": ["r²SCAN+rVV10 relaxation, perturbation theory with a field and Allen–Feldman sums in our DFT code (100 atoms): 665 s on 16 vCPUs (AMD EPYC)."]}